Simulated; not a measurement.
{"material": "Sc on AlN(0001)", "family": "contacts to nitride semiconductors", "design": {"semiconductor": "AlN", "face": "(0001)", "contact": "Sc"}, "name": "Sc on AlN(0001)", "semiconductor": "AlN", "semiconductor_face": "(0001)", "contact": "Sc", "contact_structure": "hcp", "contact_space_group": "P6_3/mmc", "spin": "none, so any magnetic order is left out", "terminating_element": null, "segregated_element": null, "method": "Periodic cells of alternating semiconductor and contact, each with two interfaces and its own orientation of the contact, which takes the strain. The learned potential PET-MAD chose each cell's endings and arrangement. Our DFT code then relaxed all but the semiconductor's middle in r²SCAN (PAW, 480 eV). A barrier joins r²SCAN's Fermi level to the bulk's HSE06 band edges through the electrostatic potential in that middle, with spin–orbit coupling in the valence edge. It is the named face's, and the interface energy is the mean of that face's and the opposite one's. The interface energy is against the bulk semiconductor and the strained contact, whose strain energy is the learned potential's, at the chemical potentials given, which are in the middle of any range that is left free, and against the pure element for any added atoms. That with no reservoir has each cell at the potentials that favour it least, of those that the two crystals allow. A relaxation has settled once its forces are under 0.12 eV/Å and the next step promises under 0.03 eV, or once they are under 0.35 eV/Å and two steps have gained under 0.03 eV.", "check_against_measurements": {"summary": "This method failed its comparison with measurements on such contacts. Against published electron barriers of 13 contacts on GaN and AlN, it was 1.16 eV off (root mean square), though studies of n-type and p-type layers differ by more than that among themselves. Within one study, the difference between two contacts was 1.00 eV off, which is worse than the 0.42 eV of predicting none. AlGaN₂, BN, most compounds and interface energies are unchecked. That comparison came before the search was made to favour stoichiometric faces, and a rerun of most of its cases was still worse than predicting none. The calculated gaps of GaN and AlN are 3.15 and 5.61 eV, against a measured 3.43 (Liu et al., MRS Proceedings) and 6.02 (Physical Review B 82, 075208, 2010). So these values are this method's, and aren't known to be a real contact's.", "properties": {}}, "notes": ["on this polar face the barrier is rough, as the potential's slope in the semiconductor's middle is followed in a straight line to the face", "every interface is clean and at 0 K; the search lets the outer 3 to 4 Å of each crystal mix, which for a reactive metal can take up most or all of the contact, as that may be only 11 Å thick", "the search is short and can miss the lowest arrangement, and the barriers have no image lowering or band bending", "the k-mesh is shifted to leave out the zone's centre, so states at a band's very edge aren't sampled; a negative barrier means that the Fermi level lies in the band, and its size is rough", "VASP supplied the band edges' small steps from the k-mesh to the true extrema, and the spin–orbit shift", "in choosing the cells, any more or less N than a stoichiometric face has was priced at whichever end of the semiconductor's range of chemical potentials favours it least", "the search could add or remove outer atoms, so the element that meets the contact needn't be the one that usually ends this face"], "caution": "Some of these results are doubtful; see the notes after them.", "electron_barrier_eV": 3.51, "hole_barrier_eV": 2.1, "hse06_band_gap_eV": 5.61, "interface_energy_J_per_m2": -1.39, "interface_energy_with_no_reservoir_J_per_m2": 0.24, "values_are": "means over the cells", "cells_without_a_result": 0, "barrier_standard_error_eV": 0.19, "barrier_standard_error_is": "from the 0.27 eV by which such a contact's cells usually scatter", "chemical_potentials_against_the_elements_eV": {"Al": -1.63, "N": -1.63, "Sc": 0.0}, "cells": [{"contact_face": "(10-10)", "contact_strains_percent": [3.7, -6.7], "area_angstrom2": 33.4, "formula": "Al34N37Sc18", "electron_barrier_eV": 3.33, "hole_barrier_eV": 2.28, "interface_energy_J_per_m2": -0.8, "rough_electron_barrier_at_the_opposite_face_eV": 0.82, "k_mesh": [6, 6, 1], "largest_force_eV_per_angstrom": 0.022, "relaxation_settled": true, "thickest_mixed_layer_angstrom": 1.5, "contact_atoms": 18, "contact_atoms_over_3.6_angstrom_from_the_semiconductors": 7, "structure_from_the_learned_potential": {"lattice_angstrom": [[6.212, 0.0, 0.0], [-3.106, 5.38, 0.0], [-1.539, 0.923, 33.826]], "species": ["Sc", "Sc", "N", "Sc", "Sc", "Sc", "Sc", "N", "N", "N", "N", "Al", "Al", "Al", "Al", "N", "N", "N", "N", "Al", "Al", "Al", "Al", "N", "N", "N", "N", "Al", "Al", "Al", "Al", "N", "N", "N", "N", "Al", "Al", "Al", "Al", "N", "N", "N", "N", "Al", "Al", "Al", "Al", "N", "N", "N", "N", "Al", "Al", "Al", "Al", "N", "N", "N", "N", "Al", "Al", "Al", "Al", "N", "N", "N", "N", "Al", "Al", "Al", "Al", "N", "N", "N", "N", "Al", "Al", "Sc", "Sc", "Sc", "Sc", "Sc", "Sc", "Sc", "Sc", "Sc", "Sc", "Sc", "Sc"], "cartesian_positions_angstrom": [[0.218, 1.928, -14.476], [-1.322, 4.595, -14.477], [-1.485, 2.72, -13.42], [4.649, 0.931, -12.213], [3.138, 3.548, -12.214], [-0.056, 3.548, -12.0], [1.566, 0.899, -11.872], [0.004, 0.001, -10.388], [0.0, 5.374, -10.379], [1.55, 2.689, -10.379], [-1.551, 2.689, -10.381], [1.565, 4.488, -9.675], [3.124, 1.801, -9.656], [-1.566, 4.468, -9.643], [-0.018, 1.786, -9.643], [1.555, 4.482, -7.812], [3.108, 1.793, -7.803], [-0.003, 1.792, -7.797], [-1.555, 4.479, -7.797], [3.108, -0.002, -7.165], [1.553, 2.691, -7.164], [3.102, 5.377, -7.157], [4.657, 2.688, -7.152], [-0.001, -0.002, -5.292], [-1.554, 2.688, -5.289], [3.106, -0.001, -5.296], [1.553, 2.689, -5.295], [1.552, 4.482, -4.662], [3.105, 1.792, -4.662], [-1.553, 4.483, -4.662], [0.001, 1.792, -4.662], [1.553, 4.483, -2.781], [3.106, 1.793, -2.781], [-1.553, 4.483, -2.781], [0.0, 1.793, -2.781], [0.0, 0.0, -2.193], [-1.553, 2.69, -2.193], [3.106, 0.0, -2.193], [1.553, 2.69, -2.193], [0.0, 0.0, -0.294], [-1.553, 2.69, -0.294], [3.106, 0.0, -0.294], [1.553, 2.69, -0.294], [1.553, 4.483, 0.294], [3.106, 1.793, 0.294], [-1.553, 4.483, 0.294], [0.0, 1.793, 0.294], [1.553, 4.483, 2.193], [3.106, 1.793, 2.193], [-1.553, 4.483, 2.193], [0.0, 1.793, 2.193], [0.0, 0.0, 2.781], [-1.553, 2.69, 2.781], [3.106, 0.0, 2.781], [1.553, 2.69, 2.781], [-0.002, -0.001, 4.69], [-1.555, 2.689, 4.69], [3.108, 0.001, 4.685], [1.555, 2.691, 4.685], [1.549, 4.482, 5.269], [3.102, 1.792, 5.269], [-1.55, 4.485, 5.26], [0.003, 1.796, 5.26], [0.009, 1.799, 7.166], [-1.544, 4.489, 7.166], [3.098, 1.79, 7.186], [1.545, 4.48, 7.186], [0.006, 0.004, 7.731], [-1.547, 2.694, 7.731], [1.548, 2.689, 7.768], [-0.004, 5.379, 7.768], [3.071, 5.362, 9.602], [4.624, 2.671, 9.602], [1.594, 2.718, 9.718], [3.147, 0.028, 9.719], [1.575, 4.5, 10.224], [3.127, 1.811, 10.224], [-0.055, 1.764, 10.54], [-1.608, 4.453, 10.538], [3.401, 0.178, 12.844], [1.853, 2.87, 12.848], [0.299, 0.176, 13.737], [-1.252, 2.86, 13.738], [1.081, 4.215, 15.7], [2.633, 1.526, 15.701], [-0.482, 1.514, 16.585], [-2.011, 4.219, 16.552], [3.334, 0.14, 18.589], [1.878, 2.886, 18.796]]}, "structure_relaxed_in_r2scan": {"lattice_angstrom": [[6.212, 0.0, 0.0], [-3.106, 5.38, 0.0], [-1.477, 0.944, 33.685]], "species": ["Sc", "Sc", "N", "Sc", "Sc", "Sc", "Sc", "N", "N", "N", "N", "Al", "Al", "Al", "Al", "N", "N", "N", "N", "Al", "Al", "Al", "Al", "N", "N", "N", "N", "Al", "Al", "Al", "Al", "N", "N", "N", "N", "Al", "Al", "Al", "Al", "N", "N", "N", "N", "Al", "Al", "Al", "Al", "N", "N", "N", "N", "Al", "Al", "Al", "Al", "N", "N", "N", "N", "Al", "Al", "Al", "Al", "N", "N", "N", "N", "Al", "Al", "Al", "Al", "N", "N", "N", "N", "Al", "Al", "Sc", "Sc", "Sc", "Sc", "Sc", "Sc", "Sc", "Sc", "Sc", "Sc", "Sc", "Sc"], "cartesian_positions_angstrom": [[0.121, 1.883, -14.446], [-1.416, 4.539, -14.449], [-1.545, 2.694, -13.371], [4.66, 0.962, -12.1], [3.162, 3.553, -12.1], [-0.055, 3.554, -12.002], [1.569, 0.902, -11.901], [-0.008, -0.005, -10.31], [0.008, 5.376, -10.297], [1.555, 2.7, -10.297], [-1.554, 2.689, -10.335], [1.558, 4.486, -9.644], [3.116, 1.799, -9.656], [-1.559, 4.475, -9.659], [-0.009, 1.791, -9.659], [1.554, 4.484, -7.76], [3.109, 1.795, -7.771], [-0.002, 1.793, -7.773], [-1.554, 4.481, -7.773], [3.106, 0.0, -7.171], [1.554, 2.69, -7.171], [3.106, 5.38, -7.168], [4.66, 2.69, -7.164], [0.001, 0.001, -5.277], [-1.552, 2.69, -5.276], [3.105, 0.0, -5.279], [1.553, 2.689, -5.279], [1.553, 4.483, -4.674], [3.106, 1.793, -4.673], [-1.552, 4.484, -4.672], [0.001, 1.793, -4.672], [1.553, 4.483, -2.781], [3.106, 1.793, -2.781], [-1.553, 4.483, -2.781], [0.0, 1.793, -2.781], [0.0, 0.0, -2.193], [-1.553, 2.69, -2.193], [3.106, 0.0, -2.193], [1.553, 2.69, -2.193], [0.0, 0.0, -0.294], [-1.553, 2.69, -0.294], [3.106, 0.0, -0.294], [1.553, 2.69, -0.294], [1.553, 4.483, 0.294], [3.106, 1.793, 0.294], [-1.553, 4.483, 0.294], [0.0, 1.793, 0.294], [1.553, 4.483, 2.193], [3.106, 1.793, 2.193], [-1.553, 4.483, 2.193], [0.0, 1.793, 2.193], [0.0, 0.0, 2.781], [-1.553, 2.69, 2.781], [3.106, 0.0, 2.781], [1.553, 2.69, 2.781], [-0.001, -0.0, 4.675], [-1.554, 2.689, 4.675], [3.108, 0.001, 4.669], [1.554, 2.691, 4.668], [1.55, 4.481, 5.279], [3.102, 1.792, 5.279], [-1.549, 4.486, 5.274], [0.005, 1.796, 5.276], [0.01, 1.799, 7.164], [-1.544, 4.488, 7.161], [3.097, 1.79, 7.172], [1.545, 4.478, 7.172], [0.002, 0.001, 7.751], [-1.552, 2.691, 7.751], [1.554, 2.691, 7.796], [-0.0, 5.38, 7.788], [3.058, 5.351, 9.6], [4.61, 2.663, 9.6], [1.596, 2.716, 9.72], [3.147, 0.024, 9.703], [1.564, 4.497, 10.272], [3.122, 1.798, 10.27], [-0.07, 1.753, 10.542], [-1.616, 4.446, 10.541], [3.391, 0.168, 12.868], [1.838, 2.855, 12.812], [0.275, 0.159, 13.662], [-1.268, 2.85, 13.663], [1.089, 4.184, 15.72], [2.616, 1.545, 15.721], [-0.566, 1.466, 16.498], [-1.934, 4.263, 16.454], [3.312, 0.122, 18.578], [1.81, 2.841, 18.848]]}}, {"contact_face": "(0001)", "contact_strains_percent": [-6.7, -6.7], "area_angstrom2": 25.1, "formula": "Al27N31Sc18", "electron_barrier_eV": 3.69, "hole_barrier_eV": 1.91, "interface_energy_J_per_m2": -1.99, "rough_electron_barrier_at_the_opposite_face_eV": 0.78, "k_mesh": [6, 6, 1], "largest_force_eV_per_angstrom": 0.018, "relaxation_settled": true, "thickest_mixed_layer_angstrom": 1.3, "contact_atoms": 18, "contact_atoms_over_3.6_angstrom_from_the_semiconductors": 9, "structure_from_the_learned_potential": {"lattice_angstrom": [[0.0, 5.38, 0.0], [-4.659, -2.69, 0.0], [-1.536, -0.885, 38.987]], "species": ["Sc", "Sc", "Sc", "N", "Sc", "Sc", "Sc", "N", "N", "N", "Al", "Al", "Al", "N", "N", "N", "Al", "Al", "Al", "N", "N", "N", "Al", "Al", "Al", "N", "N", "N", "Al", "Al", "Al", "N", "N", "N", "Al", "Al", "Al", "N", "N", "N", "Al", "Al", "Al", "N", "N", "N", "Al", "Al", "Al", "N", "N", "N", "Al", "Al", "Al", "N", "N", "N", "Al", "Al", "Al", "N", "N", "N", "Sc", "Sc", "Sc", "Sc", "Sc", "Sc", "Sc", "Sc", "Sc", "Sc", "Sc", "Sc"], "cartesian_positions_angstrom": [[-3.049, 1.822, -14.666], [-0.054, 1.823, -14.665], [-1.552, 4.413, -14.665], [-1.551, 2.684, -13.364], [-1.55, 0.952, -12.058], [-0.049, 3.55, -12.058], [-3.051, 3.55, -12.057], [-3.105, -0.002, -10.387], [0.001, -0.001, -10.386], [-1.552, 2.688, -10.363], [-4.647, -0.904, -9.653], [-3.115, 1.786, -9.653], [-1.552, -0.886, -9.653], [-4.657, -0.898, -7.801], [-3.108, 1.791, -7.801], [-1.552, -0.897, -7.801], [-1.554, 2.688, -7.161], [-3.106, -0.001, -7.157], [-4.66, -2.69, -7.157], [-3.106, -0.001, -5.291], [-0.0, -0.001, -5.291], [-1.553, 2.689, -5.294], [-0.001, 1.793, -4.661], [-1.553, 4.482, -4.661], [-3.106, 1.793, -4.661], [0.0, 1.793, -2.781], [-1.553, 4.483, -2.781], [-3.106, 1.793, -2.781], [-3.106, 0.0, -2.193], [0.0, 0.0, -2.193], [-1.553, 2.69, -2.193], [-3.106, 0.0, -0.294], [0.0, 0.0, -0.294], [-1.553, 2.69, -0.294], [0.0, 1.793, 0.294], [-1.553, 4.483, 0.294], [-3.106, 1.793, 0.294], [0.0, 1.793, 2.193], [-1.553, 4.483, 2.193], [-3.106, 1.793, 2.193], [-3.106, 0.0, 2.781], [0.0, 0.0, 2.781], [-1.553, 2.69, 2.781], [-3.106, -0.0, 4.683], [0.0, 0.001, 4.683], [-1.554, 2.69, 4.683], [-0.001, 1.794, 5.269], [-1.553, 4.484, 5.269], [-3.106, 1.793, 5.269], [-1.552, -0.895, 7.172], [-4.659, -0.894, 7.172], [-3.106, 1.795, 7.172], [-3.106, 0.002, 7.759], [-0.0, 5.382, 7.759], [-1.553, 2.692, 7.759], [-3.106, 0.001, 9.663], [0.0, 5.383, 9.663], [-1.555, 2.692, 9.663], [-3.107, 1.795, 10.256], [-1.552, -0.894, 10.256], [-4.66, -0.893, 10.256], [-3.108, 1.798, 12.144], [-0.002, 1.798, 12.144], [-1.555, -0.892, 12.144], [-3.108, 0.004, 13.021], [-1.555, 2.694, 13.021], [-0.002, 0.004, 13.021], [-3.084, 1.806, 16.099], [-1.531, 4.496, 16.098], [-4.637, -0.884, 16.098], [-4.646, 2.702, 18.766], [-1.535, 2.702, 18.766], [-3.09, 0.007, 18.766], [-1.536, 4.494, 21.533], [-3.089, 1.806, 21.485], [-4.642, -0.885, 21.534]]}, "structure_relaxed_in_r2scan": {"lattice_angstrom": [[0.0, 5.38, 0.0], [-4.659, -2.69, 0.0], [-1.553, -0.881, 38.899]], "species": ["Sc", "Sc", "Sc", "N", "Sc", "Sc", "Sc", "N", "N", "N", "Al", "Al", "Al", "N", "N", "N", "Al", "Al", "Al", "N", "N", "N", "Al", "Al", "Al", "N", "N", "N", "Al", "Al", "Al", "N", "N", "N", "Al", "Al", "Al", "N", "N", "N", "Al", "Al", "Al", "N", "N", "N", "Al", "Al", "Al", "N", "N", "N", "Al", "Al", "Al", "N", "N", "N", "Al", "Al", "Al", "N", "N", "N", "Sc", "Sc", "Sc", "Sc", "Sc", "Sc", "Sc", "Sc", "Sc", "Sc", "Sc", "Sc"], "cartesian_positions_angstrom": [[-3.049, 1.824, -14.631], [-0.055, 1.824, -14.629], [-1.551, 4.418, -14.631], [-1.551, 2.688, -13.364], [-1.556, 0.949, -12.033], [-0.047, 3.562, -12.033], [-3.054, 3.556, -12.032], [-3.107, -0.001, -10.311], [-0.0, 0.001, -10.311], [-1.552, 2.689, -10.322], [-4.652, -0.901, -9.655], [-3.113, 1.789, -9.657], [-1.553, -0.889, -9.657], [-4.66, -0.896, -7.771], [-3.105, 1.794, -7.772], [-1.553, -0.898, -7.772], [-1.553, 2.69, -7.168], [-3.106, -0.0, -7.169], [-4.659, -2.69, -7.169], [-3.106, -0.0, -5.279], [-0.0, -0.0, -5.279], [-1.553, 2.69, -5.278], [0.0, 1.793, -4.672], [-1.553, 4.483, -4.672], [-3.106, 1.793, -4.672], [0.0, 1.793, -2.781], [-1.553, 4.483, -2.781], [-3.106, 1.793, -2.781], [-3.106, 0.0, -2.193], [0.0, 0.0, -2.193], [-1.553, 2.69, -2.193], [-3.106, 0.0, -0.294], [0.0, 0.0, -0.294], [-1.553, 2.69, -0.294], [0.0, 1.793, 0.294], [-1.553, 4.483, 0.294], [-3.106, 1.793, 0.294], [0.0, 1.793, 2.193], [-1.553, 4.483, 2.193], [-3.106, 1.793, 2.193], [-3.106, 0.0, 2.781], [0.0, 0.0, 2.781], [-1.553, 2.69, 2.781], [-3.106, 0.001, 4.671], [-0.0, 0.0, 4.671], [-1.552, 2.69, 4.671], [0.001, 1.793, 5.278], [-1.553, 4.483, 5.278], [-3.106, 1.794, 5.278], [-1.552, -0.896, 7.167], [-4.659, -0.896, 7.167], [-3.105, 1.793, 7.167], [-3.105, -0.0, 7.774], [0.001, 5.38, 7.774], [-1.553, 2.69, 7.774], [-3.105, 0.0, 9.664], [0.001, 5.38, 9.664], [-1.552, 2.69, 9.664], [-3.105, 1.794, 10.269], [-1.552, -0.896, 10.27], [-4.658, -0.896, 10.27], [-3.105, 1.794, 12.143], [0.001, 1.794, 12.144], [-1.552, -0.896, 12.144], [-3.105, 0.002, 13.027], [-1.553, 2.69, 13.027], [0.001, 0.001, 13.028], [-3.092, 1.802, 16.111], [-1.542, 4.493, 16.096], [-4.648, -0.887, 16.096], [-4.648, 2.7, 18.777], [-1.523, 2.699, 18.781], [-3.085, -0.006, 18.781], [-1.544, 4.494, 21.499], [-3.097, 1.805, 21.374], [-4.649, -0.884, 21.499]]}}], "notes_on_the_results": {"notes": ["in cells 1 and 2 the two interfaces together hold much more N than the semiconductor's formula gives, as the search could add and remove atoms; a real contact with less N to draw on could have another barrier", "a negative interface energy may mean that the two crystals gain by reacting, or may come from where a free chemical potential was put in its range. The barrier is that of the arrangements found, and another search could give a different one", "the search could add or remove atoms at the chemical potentials given, as if from a reservoir, and the interface energy includes what that gained; had the two crystals been their only source, with pure elements left over, the same cells would give 0.24 J/m², or less if those elements reacted in turn"]}, "run_times": ["structure search with the learned potential PET-MAD, 3 runs (76 to 175 atoms): 383 to 1,210 s each on 16 vCPUs (AMD EPYC).", "r²SCAN relaxation in our DFT code, 2 runs (76 to 89 atoms): 146 to 169 s each on 16 vCPUs (AMD EPYC, Intel Xeon).", "r²SCAN single point in our DFT code (89 atoms): 213 s on 16 vCPUs (AMD EPYC).", "r²SCAN single point in our DFT code (76 atoms): 61 s on 16 vCPUs (AMD EPYC)."]}